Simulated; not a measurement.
{"formula": "ZnWO4", "space_group": "P2/c", "property": "relaxed structure and ground state", "method": {"name": "PBE+D3", "program": "dft", "in_general": "The crystal is relaxed with density functional theory in a plane-wave PAW code, using PBE+D3, with spin. That is PBE, a GGA functional, with the D3(BJ) correction for dispersion forces. DFT starts from a learned potential's guess (PET-MAD or PET-OMat) where that lies near the starting structure, and from the starting structure too where the guess goes far. A few collinear magnetic orders are tried wherever a moment survives, and the relaxation keeps the starting symmetry unless such an order lowers it. All this is at 0 K, for perfectly ordered crystals, without zero-point energy, spin–orbit coupling or a Hubbard U."}, "structure": {"cell": {"a": 4.696, "b": 5.766, "c": 4.939, "beta": 90.63}, "sites": [["Zn", "2e", 0, 0.1803, 0.25], ["W", "2f", 0.5, 0.6819, 0.25], ["O", "4g", 0.2441, 0.1244, 0.597], ["O", "4g", 0.2829, 0.3946, 0.0634]], "relaxed_in": "PBE+D3", "starting_structure": "a measured one from the Crystallography Open Database", "before_relaxation": {"space_group": "P2/c", "cell": {"a": 4.699, "b": 5.729, "c": 4.937, "beta": 90.61}, "sites": [["Zn", "2e", 0, 0.184, 0.25], ["W", "2f", 0.5, 0.6826, 0.25], ["O", "4g", 0.2435, 0.1223, 0.6004], ["O", "4g", 0.2831, 0.3949, 0.0637]]}}, "values": {"volume_Å3_per_atom": 11.14, "density_g_per_cm3": 7.78, "formation_energy_eV_per_atom": -1.942, "band_gap_eV": 2.89, "least_direct_gap_eV": 2.92, "magnetic_order": "none"}, "measured": ["Measured at 293 K: a = 4.699 Å, b = 5.729 Å, c = 4.937 Å and β = 90.61° (Acta Chemica Scandinavica, 1999; COD 1520641). The relaxed volume is 0.6% larger. In the measured cell, the relaxed fractional coordinates put every atom within 0.03 Å of its measured place."], "notes_on_the_results": {"notes": ["Relaxed ZnWO₄: space group P2/c, 12 atoms in the primitive cell, 11.14 Å³ per atom, 7.78 g/cm³", "Neighbours: Zn has 6 O (2 at 2.04, 2 at 2.08 and 2 at 2.23 Å) [ZnO₆ octahedron, angles 76 to 106°]. W has 6 O (2 at 1.80, 2 at 1.91 and 2 at 2.15 Å) [WO₆ octahedron, uneven bonds, angles 74 to 103°]. O1 has 1 W at 1.80 Å and 2 Zn at 2.08 and 2.23 Å. O2 has 2 W at 1.91 and 2.15 Å and 1 Zn at 2.04 Å. The shortest Zn–Zn distance is 3.23 Å, W–W 3.24 Å and Zn–W 3.48 Å.", "Formation energy: −1.942 eV per atom, from hcp Zn (space group P6_3/mmc), bcc W (space group Im-3m) and O₂ molecules.", "Magnetism: no moments survive from a start with parallel spins.", "Band gap (PBE+D3): 2.89 eV, indirect, from a point near k = (0, 0.18, 0.28) to the zone-boundary point k = (0, 0.5, 0). The least direct gap is 2.92 eV, at the zone-boundary point k = (0, 0.5, 0). Here k is in the reciprocal axes of the conventional cell."]}, "run_times": {"this_calculation": ["PBE+D3 single point, 2 runs (12 atoms): 7 s (300 k-points) and 8 s (72 k-points, spin-polarised) on 4 vCPUs (Intel Xeon).", "PBE+D3 relaxation (12 atoms, 72 k-points, 8 steps): 19 s on 4 vCPUs (Intel Xeon).", "PBE+D3 single point with band energies, 3 runs (12 atoms, 72 k-points): from 6 s (bands at 50 k-points) to 9 s (bands at 15 k-points) on 4 vCPUs (Intel Xeon), summing to 24 s.", "s-dftd3, D3 dispersion energies at several volumes (12 atoms): 1 s on 4 vCPUs (AMD EPYC).", "Together these used 3.9 vCPU-minutes."]}}